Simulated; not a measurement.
{"formula": "HfFeCo4", "space_group": "F-43m", "property": "magnetic ground state among collinear orders", "method": {"name": "r²SCAN", "program": "dft", "known_error": "On metals of V to Ni other than oxides and halides in our tests, it told rightly whether a magnet has a net moment or is an antiferromagnet in 82 of 96, made strong magnets' net moments 14% too large on average, and gave moments to 13 of 22 that have no magnetic order. Its competing phases and elements may have used any of our builds. Put on one zero, their energies agreed within 0.13 meV per atom in nine of ten, but about one magnetic run in fifty ended in another state."}, "notes": ["The moments are spins alone, and a site's is that within a sphere whose radius is about 0.4 of its atom's shortest bond.", "The values with spin–orbit coupling rest on a further run, with no atom moved and the spins started along c. All the others leave it out.", "Moments that are too large can reverse the polarisation's sign, as they do in iron.", "r²SCAN puts the magnetic metals Cr, Fe and Co too low in energy beside many of their compounds, so one that has been made can seem unstable, most of all where that element is among its competing phases.", "In our tests r²SCAN made most magnetic metals' net moments too large, a few by over half. A weak moment can be several times too large, and even a large one may not be real."], "caution": "Some of these results are doubtful; see the notes after them.", "structure": {"cell": {"a": 6.709}, "sites": [["Hf", "4a", 0, 0, 0], ["Fe", "4c", 0.25, 0.25, 0.25], ["Co", "16e", 0.6248, 0.6248, 0.6248]], "relaxed_in": "r²SCAN", "starting_structure": "a calculated one from the Alexandria database"}, "values": {"magnetic_order": "ferromagnetic", "kind_of_order_is_decided_in_this_method": true, "net_moment_μB_per_formula_unit": 8.74, "magnetisation_T": 1.35, "site_moments_μB": {"Hf": -0.35, "Fe": 3.12, "Co": 1.72}, "spin_polarisation_at_fermi_level_percent": -30, "with_spin_orbit": {"sizes_of_spin_moments_μB": {"Hf": 0.36, "Fe": 3.1, "Co": 1.7}, "net_spin_moment_μB_per_formula_unit": 8.66}, "without_it_on_the_same_k_points": {"sizes_of_spin_moments_μB": {"Hf": 0.36, "Fe": 3.1, "Co": 1.71}, "net_spin_moment_μB_per_formula_unit": 8.65}, "list_of_orders": [{"order": "parallel spins", "energy_meV_per_magnetic_atom": 0}, {"order": "spins opposed in 1/4 of the Co–Co pairs at 2.37 Å and 1/4 of the Co–Fe pairs at 2.78 Å", "energy_meV_per_magnetic_atom": 153}, {"order": "spins opposed in 1/3 of the Co–Co pairs at 2.37 Å and 1/3 of the Co–Fe pairs at 2.78 Å", "energy_meV_per_magnetic_atom": 174}, {"order": "Co opposed to Fe (spins opposed in none of the Co–Co pairs at 2.37 Å and all of the Co–Fe pairs at 2.78 Å)", "energy_meV_per_magnetic_atom": 272}]}, "ground_state": {"method": "r²SCAN", "program": "dft", "energy_above_hull_meV_per_atom": 63}, "notes_on_the_results": {"notes": ["By their coarse meshes of k-points, the list's energies can be several meV off.", "The polarisation is averaged over about 0.1 eV, and is negative since it favours the minority spin.", "The opposed moments on Hf are too small to count in the order's name, and over 0.5 μB they would make it ferrimagnetic.", "This is the lowest state found from 12 collinear starts. The list's distances and energies, per Fe or Co atom, are from rougher runs with fewer k-points, on the structure relaxed from parallel spins. With the two compared states relaxed and with the full k-points, the best other state lies 97 meV per Fe or Co atom higher. The list leaves out further states, from +194 up.", "The best other state, which lay at +153 meV per Fe or Co atom in the rougher runs, has relaxed into a structure that differs from the ground state's by a strain of up to 6.5% and shifts of up to 0.16 Å. A start with parallel spins that is relaxed from there reaches no clearly lower form."]}}